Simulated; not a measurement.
{"formula": "Cr2(CN2)3", "space_group": "R-3c", "property": "surface energy and band edges", "of": {"face": "(1 1 -2 0)", "termination": "CN4, with 2 C at 0.17 Å beneath it as cut"}, "method": {"name": "r²SCAN on a slab, with HSE06 for the band edges that are marked so", "program": "dft"}, "notes": ["The cut breaks 9.0 Cr–N (2.03 to 2.09 Å) bonds per nm², for the two new faces together.", "The slab is bare and stoichiometric. A learned potential (PET-OMat) chose its cut and starting positions, from which r²SCAN relaxed it, with its middle held.", "The remaining notes are on the crystal's structure and ground state.", "r²SCAN can choose the wrong magnetic order, or give one to a crystal that really has none."], "caution": "Some of these results are doubtful; see the notes after them.", "structure": {"cell": {"a": 5.497, "c": 27.957}, "sites": [["Cr", "12c", 0, 0, 0.1652], ["C", "18e", 0.3165, 0, 0.25], ["N", "36f", 0.0018, 0.3811, 0.5405]], "relaxed_in": "r²SCAN", "starting_structure": "a calculated one from the Materials Project", "slab": {"atoms": 132, "thickness_A": 16.5, "surface_cell": {"a": 9.52, "b": 9.84, "gamma": 71.2}}}, "values": {"surface_energy_J_per_m2": null, "ionisation_energy_eV": null, "electron_affinity_eV": null}, "ground_state": {"method": "r²SCAN", "program": "dft", "energy_above_hull_meV_per_atom": 51, "magnetic_order": "ferromagnetic"}, "notes_on_the_results": {"notes": ["The slab, or the cell that it's set against, may not have kept the crystal's state of spins and orbitals, since the slab has under a quarter of that cell's gap. So its figures are unreliable, and none is given as a value.", "The remaining notes are on the crystal's structure and ground state.", "Without a U, the gap in r²SCAN of a compound with moments on an open d shell can be several times too narrow."], "on_the_method": {"known_error": "None applies, since it gives no value."}}, "run_times": {"this_property": ["The learned potential PET-OMat, first guess at the structure, which DFT may not use (22 atoms): 9 s on 4 vCPUs (Intel Xeon).", "The learned potential PET-OMat, screening and relaxations of candidate slabs, 4 runs: from 2.4 min (at most 96 atoms, 1 face) to 8.0 min (at most 96 atoms, 9 faces) on 16 vCPUs, summing to 18 min.", "r²SCAN relaxation in a fixed cell, 6 runs (spin-polarised, cell with vacuum): from 34 s (66 atoms, 6 k-points, 6 steps) to 2.7 min (132 atoms, 9 k-points, 5 steps) on 16 vCPUs (AMD EPYC), summing to 8.4 min.", "r²SCAN single point, 8 runs (spin-polarised, cell with vacuum): from 25 s (66 atoms, 6 k-points) to 2.2 min (110 atoms, 18 k-points) on 16 vCPUs (AMD EPYC), summing to 7.9 min.", "r²SCAN single point, 4 runs (spin-polarised): from 18 s (22 atoms, 72 k-points) to 3.8 min (88 atoms, 9 k-points, cell with vacuum) on 4 vCPUs, summing to 5.1 min.", "r²SCAN single point with band energies, 3 runs (spin-polarised, cell with vacuum): from 2.4 min (110 atoms, 12 k-points, bands at 18 k-points) to 3.4 min (132 atoms, 9 k-points, bands at 14 k-points) on 16 vCPUs (AMD EPYC), summing to 8.8 min.", "r²SCAN single point with band energies (22 atoms, 32 k-points, bands at 1 k-point, spin-polarised): 12 s on 4 vCPUs (AMD EPYC).", "HSE06 single point with band energies (22 atoms, 32 k-points, bands at 2 k-points, spin-polarised): 59 s on 16 vCPUs (AMD EPYC).", "HSE06 single point, 2 runs (66 atoms, 6 k-points, spin-polarised, cell with vacuum): 45 to 48 min each on 16 vCPUs (AMD EPYC).", "HSE06 single point (88 atoms, 4 k-points, spin-polarised, cell with vacuum): 84 min on 32 vCPUs (AMD EPYC).", "Together these used 82 vCPU-hours.", "These runs were for 3 cuts of its faces together."]}}